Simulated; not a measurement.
{"formula": "AuIrS2", "space_group": "P2/c", "property": "orbital make-up of the electronic states", "method": {"name": "r²SCAN, with Löwdin's projections of the states", "program": "our DFT code", "known_error": "In our tests on 61 crystals, our DFT code and VASP agreed within 0.05 eV on a centre and 1 point on a share nine times in ten, but another choice of orbitals often changes a share by 10 to 60% of itself, and typically moves a centre by 0.1 eV, or by 0.3 for an early metal's d and 0.7 for a metal's p."}, "notes": ["Our DFT code projects the states on free atoms' orbitals, made orthogonal by Löwdin's method, and our own script averages over energy, so counts and shares are approximate.", "A shell's centre is the mean energy of the middle 80% of its filled states, over all its element's atoms, and its marks are the means around their 10% and 90% points. Its count includes its share of the bonds, so a formally empty shell has one too.", "Energies are from the valence-band top, and states are counted down to −12 eV, or −17 for S 3p. A shell may have gaps between its marks, so its centre is a mean and needn't be a level. Weight in a distant band can pull a mark far out, and the centre too.", "The shares of the highest filled and the lowest empty state are means over any states that are degenerate with them. Those within 0.3 eV can differ, since a flatter band nearby can outweigh that state.", "The rest of the states lies in shells that aren't named, such as most elements' outer s, or in no orbital, as between the atoms. Most metals' empty p shells aren't projected on, so their neighbours' counts and shares take in part of that weight.", "These states are calculated without spin–orbit coupling, which would split Au 5d and Ir 5d."], "structure": {"cell": {"a": 6.782, "b": 3.582, "c": 6.216, "beta": 98.38}, "sites": [["Au", "2a", 0, 0, 0], ["Ir", "2f", 0.5, 0.2491, 0.25], ["S", "4g", 0.3253, 0.2342, 0.5539]], "relaxed_in": "r²SCAN", "starting_structure": "a calculated one from the Alexandria database"}, "values": {"filled_shells": {"Au 5d": {"electrons_per_atom": 9.6, "centre_eV": -3.75, "lower_mark_eV": -5.7, "upper_mark_eV": -2.4}, "Ir 5d": {"electrons_per_atom": 7.6, "centre_eV": -3.19, "lower_mark_eV": -6.6, "upper_mark_eV": -1.2}, "S 3p": {"electrons_per_atom": 4.4, "centre_eV": -4.93, "lower_mark_eV": -7.5, "upper_mark_eV": -1.4}}, "shares_within_0.3_eV_of_the_valence_band_top_percent": {"S 3p": 31, "Ir 5d": 30, "Au 5d": 25, "the rest": 15}, "shares_within_0.3_eV_of_the_conduction_band_bottom_percent": {"Ir 5d": 42, "S 3p": 21, "Au 5d": 6, "the rest": 31}, "shares_of_the_highest_filled_state_percent": {"S 3p": 33, "Ir 5d": 31, "Au 5d": 24, "the rest": 12}, "shares_of_the_lowest_empty_state_percent": {"Ir 5d": 40, "S 3p": 29, "the rest": 31}}, "ground_state": {"method": "r²SCAN", "program": "our DFT code", "energy_above_hull_meV_per_atom": 73, "magnetic_order": "none"}, "notes_on_the_results": {"notes": ["The remaining notes are on the crystal's structure and ground state.", "The crystal lies 73 meV per atom above another structure of this formula, one from OQMD in space group R-3m.", "At its size, the gap in r²SCAN is typically 20 to 40% too narrow, by our tests, and can be under half the real one."]}, "run_times": {"this_property": ["Our DFT code, r²SCAN single point with density of states (8 atoms, 200 k-points, 1,296-point k-mesh for the density of states): 23 s on 16 vCPUs (Intel Xeon)."]}}